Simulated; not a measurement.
{"formula": "NiPd2Pt6", "space_group": "C2/m", "property": "orbital make-up of the electronic states", "method": {"name": "r²SCAN, with Löwdin's projections of the states", "program": "our DFT code", "known_error": "In our tests on 61 crystals, our DFT code and VASP agreed within 0.05 eV on a centre and 1 point on a share nine times in ten, but another choice of orbitals often changes a share by 10 to 60% of itself, and typically moves a centre by 0.1 eV, or by 0.3 for an early metal's d and 0.7 for a metal's p."}, "notes": ["Our DFT code projects the states on free atoms' orbitals, made orthogonal by Löwdin's method, and our own script averages over energy, so counts and shares are approximate.", "A shell's centre is the mean energy of the middle 80% of its filled states, over all its element's atoms, and its marks are the means around their 10% and 90% points. Its count includes its share of the bonds, so a formally empty shell has one too.", "Energies are from the Fermi level, and states are counted down to −12 eV. A shell may have gaps between its marks, so its centre is a mean and needn't be a level. Weight in a distant band can pull a mark far out, and the centre too.", "Densities of states are of both spins, and are converged to about 5%, except beside narrow peaks and in dips. Those at the Fermi level are averaged over about 0.1 eV, so beside a steep edge they take in its tail.", "The rest of the states lies in shells that aren't named, such as most elements' outer s, or in no orbital, as between the atoms. Most metals' empty p shells aren't projected on, so their neighbours' counts and shares take in part of that weight.", "These states are calculated without spin–orbit coupling, which would split Pt 5d.", "The remaining notes are on the crystal's structure and ground state.", "r²SCAN can give a metal moments that are too large, or that the real one lacks, and can choose the wrong order."], "structure": {"cell": {"a": 8.756, "b": 3.887, "c": 8.259, "beta": 108.44}, "sites": [["Ni", "2a", 0, 0, 0], ["Pd", "4i", 0.3342, 0, 0.446], ["Pt", "4i", 0.0046, 0, 0.6766], ["Pt", "4i", 0.3271, 0, 0.1095], ["Pt", "4i", 0.3428, 0, 0.7849]], "relaxed_in": "r²SCAN", "starting_structure": "a calculated one from the Alexandria database"}, "values": {"filled_shells": {"Ni 3d": {"electrons_per_atom": 8.7, "centre_eV": -2.15, "lower_mark_eV": -4.3, "upper_mark_eV": -0.5}, "Pd 4d": {"electrons_per_atom": 9.2, "centre_eV": -2.78, "lower_mark_eV": -5.3, "upper_mark_eV": -0.6}, "Pt 5d": {"electrons_per_atom": 8.9, "centre_eV": -3.43, "lower_mark_eV": -5.9, "upper_mark_eV": -0.7}}, "states_at_the_fermi_level_per_eV_per_atom": 1.16, "mean_states_per_eV_per_atom_in_ranges_from_the_fermi_level": {"−1.5 to 0 eV": 1.43, "−0.3 to 0 eV": 1.36, "0 to 0.3 eV": 1.16, "0 to 1.5 eV": 0.57}, "shares_at_the_fermi_level_percent": {"Pt 5d": 64, "Pd 4d": 18, "Ni 3d": 13, "the rest": 5}, "states_at_the_fermi_level_per_eV_per_atom_of_its_element": {"Ni 3d": 1.3, "Pd 4d": 0.94, "Pt 5d": 1.12}}, "ground_state": {"method": "r²SCAN", "program": "our DFT code", "energy_above_hull_meV_per_atom": 13, "magnetic_order": "ferromagnetic"}, "notes_on_the_results": {"notes": ["Within 1.5 eV of the Fermi level the density of states, per eV and atom and averaged over about 0.1 eV, is highest (1.52) at the lower end of that range. Within 1.5 eV of the Fermi level it is lowest (0.26) at +1.05 eV."]}, "run_times": {"this_property": ["Our DFT code, r²SCAN single point with density of states, 2 runs (9 atoms, 3,249-point k-mesh for the density of states, spin-polarised): 2.1 min (500 k-points) and 3.6 min (1,575 k-points) on 16 vCPUs (AMD EPYC)."]}}